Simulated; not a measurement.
{"formula": "C13H10Cl2N2O", "space_group": "P-1", "property": "refractive index and optical absorption", "method": {"name": "r²SCAN+rVV10 by independent particles, moved to HSE06's gap, without excitons, local fields, phonons or spin–orbit coupling", "program": "dft", "known_error": "In our tests on three crystals of molecules or rare-gas atoms the refractive index was 6 to 9% too high, partly because their relaxed cells are denser than the measured ones."}, "notes": ["Local fields, which are strong in a molecule or a molecular ion, would lower the index most along its bonds, and can halve the birefringence, though they hardly changed a carbonate's.", "The onsets rest on HSE06's gap, which is too narrow in such crystals, and leave out excitons, which lower a real edge and so take back much of that error, or reverse it. In our two tests, that gap lay 0.3 and 0.4 eV above the measured edge of absorption.", "Coordinates of k are in the reciprocal axes of the conventional cell.", "The remaining notes are on the crystal's structure and ground state.", "In a crystal of molecules, the gap in r²SCAN+rVV10 was typically 35 to 45% narrower than by G₀W₀ in our tests."], "values": {"refractive_index_at_long_wavelengths": 1.84, "electronic_permittivity": 3.38, "refractive_index_at_589_nm": 1.91, "refractive_index_at_589_nm_by_polarisation": {"at 28° from c": 1.54, "at 63° from c": 2.03, "at 40° from a": 2.11}, "birefringence_at_long_wavelengths": 0.471, "birefringence_at_589_nm": 0.568, "abbe_number": 13, "onset_of_direct_absorption_at_1_per_μm_eV": 3.5, "onset_above_band_gap_eV": 0.04, "onset_of_direct_absorption_at_10_per_μm_eV": 3.54, "direct_absorption_at_589_nm_per_μm": 0, "efficiency_of_an_ideal_solar_cell_0.5_μm_thick_by_direct_absorption_percent": 1.1}, "structure": {"cell": {"a": 6.872, "b": 7.773, "c": 11.841, "alpha": 105.56, "beta": 101.89, "gamma": 96.76}, "sites": [["C", "2i", 0.0567, 0.3204, 0.3144], ["C", "2i", 0.0594, 0.1372, 0.2562], ["C", "2i", 0.1152, 0.6057, 0.7151], ["C", "2i", 0.2348, 0.4267, 0.4057], ["C", "2i", 0.2714, 0.7548, 0.9367], ["C", "2i", 0.2973, 0.6239, 0.1873], ["C", "2i", 0.3113, 0.6975, 0.8104], ["C", "2i", 0.3175, 0.3961, 0.7006], ["C", "2i", 0.3757, 0.4671, 0.1472], ["C", "2i", 0.393, 0.2401, 0.6594], ["C", "2i", 0.4148, 0.8601, 0.7801], ["C", "2i", 0.4117, 0.7682, 0.2839], ["C", "2i", 0.4325, 0.5459, 0.7949], ["H", "2i", 0.01, 0.3541, 0.5911], ["H", "2i", 0.1466, 0.6347, 0.1433], ["H", "2i", 0.1796, 0.8606, 0.9448], ["H", "2i", 0.1928, 0.639, 0.955], ["H", "2i", 0.3285, 0.9698, 0.7931], ["H", "2i", 0.3643, 0.3565, 0.4204], ["H", "2i", 0.348, 0.8878, 0.3145], ["H", "2i", 0.4147, 0.8067, 1.0046], ["H", "2i", 0.4261, 0.8205, 0.6863], ["H", "2i", 0.4338, 0.0901, 0.1603], ["O", "2i", 0.2481, 0.5861, 0.4658], ["N", "2i", 0.0645, 0.9862, 0.2109], ["N", "2i", 0.1281, 0.4354, 0.659], ["Cl", "2i", 0.2286, 0.2934, 0.0229], ["Cl", "2i", 0.2478, 0.0628, 0.5388]], "relaxed_in": "r²SCAN+rVV10", "starting_structure": "a measured one from the Crystallography Open Database"}, "ground_state": {"method": "r²SCAN+rVV10", "program": "dft", "energy_above_hull_meV_per_atom": 327, "magnetic_order": "none"}, "notes_on_the_results": {"notes": ["Every transition is moved up by 0.75 eV, which makes the least direct gap 3.49 eV, as in HSE06. The band gap in HSE06 is 3.46 eV, and without phonons nothing is absorbed between the two.", "The transition across r²SCAN+rVV10's least direct gap, at the zone-boundary point k = (0.5, 0, 0), is forbidden or nearly so: its Kane energy 2|p|²/m is under 0.01 eV. The first transition at that point whose mean Kane energy is 1 eV or more lies 0.07 eV higher. But absorption is strong just above that gap, so the transition across the least direct gap doesn't describe the edge.", "Some polarisation reaches 1 per μm at 3.49 eV, and at 3.98 eV all of them do, a spread of 0.49 eV. The first polarisation lies at 28° from a and the last at 23° from c, 84° apart. In between, the strongest absorption falls back to 0.11 per μm, at 3.78 eV.", "Up to 10 eV, the mean ε₂, smoothed by 0.1 eV, has 6 peaks, of which the lowest in energy and the most prominent are 3.3 at 3.6 eV, 3.2 at 3.9 eV, 4.0 at 5.4 eV and 3.0 at 6.3 eV.", "The remaining notes are on the crystal's structure and ground state.", "Its volume ends 7% smaller than in the measured structure from which it began. The calculation leaves out thermal and zero-point expansion."]}, "run_times": {"this_property": ["HSE06 single point with band energies (56 atoms, 24 k-points, bands at 6 k-points): 54 s on 32 vCPUs (Intel Xeon).", "r²SCAN+rVV10 single point with independent-particle optics (56 atoms, 36 k-points, 18-point k-mesh for the optics, 231 bands, k·p interpolation between the k-points): 19 s on 16 vCPUs (AMD EPYC).", "r²SCAN+rVV10 single point with independent-particle optics (56 atoms, 36 k-points, 1 k-point for the optics, 80 empty bands): 39 s on 16 vCPUs (Intel Xeon).", "Together these used 44 vCPU-minutes."]}}